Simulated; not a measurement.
{"property": "core-level binding energies and their shifts (XPS)", "molecule": "BuSH", "molecule_name": "butanethiol", "structure_from": "One conformer of a single free molecule, which r²SCAN+rVV10 in our DFT code relaxed from the learned potential OrbMol's. Some such vapours are largely dimers, and some of these compounds may never have been made.", "series": ["Core levels of H2S and the thiols, RSH, as free molecules, changing the group R", "Core levels of butyl compounds, BuX, as free molecules, changing the head group X"], "definition": "A binding energy is the energy that takes one electron out of that atom's core shell, with the other electrons relaxed and the nuclei held, as in the main line of an X-ray photoelectron spectrum (XPS). It counts from the vacuum level. A shift is this line less the other, so that a positive one is a higher binding energy. Its initial-state part is the change in the depth of the shell's Kohn–Sham level without a hole, and its final-state part is the rest, which is negative where the hole is better screened. Satellites, multiplets and vibrations are left out.", "method": "Plane-wave PAW DFT in VASP 6.6.1, in r²SCAN, HSE06, RPBE and PBEsol, all on that one structure, with a cutoff of 450 eV, real-space projectors, Gaussian smearing of 0.05 eV and a cube 17 Å wide, with the Coulomb kernel cut off. The PAW files are C, S_GW and H. Each energy is the difference of two self-consistent total energies, with and without the hole (ΔSCF). The hole is spherical and has no spin, and the rest of the core is frozen. The runs have no spin. The electron leaves the molecule. With a hole the bands' fillings are held, with few or no empty bands, so VASP's warnings of too few bands and of their order are expected. The energy is minimised until a step gains under 3 meV, or for at most 40 steps (twice, if those still gain over 30), in PBEsol from the ground state's orbitals, and then in each other functional from the last one's. That aims at the state which grows out of the ground state, though where the hole pulls an empty level down, electrons can drift into it. Charges are Bader's, from critic2, and count the hole's own. They're only a rough guide to a shift, since a hole makes its atom's basin swell, and the border between two atoms of one element moves easily.", "scale": "The calculation gives only differences, so each functional is made to match one measured line of each element, which no shift depends on: C 1s at 290.84 eV in CH4 gas (as given by Wang and Chong, 2025); S 2p3/2 at 170.2 eV in H2S gas (as given by Jolly, 1980).", "known_errors": "Our lab check was on free molecules. r²SCAN missed 90 measured shifts between two gases or two atoms of one by 0.14 eV on average, or 7% of their mean size (HSE06 by 0.16 eV, RPBE by 0.21 eV and PBEsol by 0.17 eV), and by 0.8 at most, and had the right sign in 86 of the 86 of 0.2 eV or more. That met our own marks. On the molecules by which we chose the PAW files, r²SCAN's shifts differed on average from those of all-electron PySCF, whose whole core relaxes, by 0.05 eV for C (1%; 10 molecules; 0.03 eV in the final-state part alone) and 0.29 eV for S (6%; 6 molecules; 0.05 eV in the final-state part alone). A line also depends on its structure: bonds 0.02 Å shorter moved one molecule's Hf 4f by 0.22 eV.", "second_code": "PySCF repeated the shifts on the same structures, also with a spherical hole that has no spin, but always in the line's own shell, and with the whole core relaxed. Its r²SCAN has all electrons, scalar relativity (X2C), and Dyall's triple-zeta basis, with its core functions on the hole's atom. That missed 84 of our check's measured shifts by 0.14 eV on average, or 7%, where VASP's r²SCAN missed them by 0.13. Its CCSD(T) correlates the valence of a Hartree–Fock state, in which our own script holds the hole as a fixed potential. It has no relativity, and def2-TZVP, which is uncontracted on the hole's atom. That missed 59 of our check's measured shifts by 0.07 eV on average, or 3%, where VASP's r²SCAN missed them by 0.10.", "lines": [{"line": "C 1s", "atom": "C1", "which_is": "C bonded to 3 H and C", "atoms_like_it_with_itself": 1, "bond_lengths_ang": {"H": [1.09, 1.09, 1.09], "C": [1.52]}, "binding_energy_eV": {"r²SCAN": 290.64, "HSE06": 290.65, "RPBE": 290.6, "PBEsol": 290.67}, "shifts": [{"from": "free CH4's C bonded to 4 H", "eV": {"r²SCAN": -0.2, "HSE06": -0.19, "RPBE": -0.24, "PBEsol": -0.17}, "initial-state_part_in_r²SCAN_eV": 0.37, "final-state_part_in_r²SCAN_eV": -0.57}], "that_shift_in_PySCF": {"eV": {"r²SCAN": -0.2, "CCSD(T)": -0.2}}, "in_r²SCAN": {"bader_charge_without_and_with_the_hole_e": [0.07, -1.08]}}, {"line": "C 1s", "atom": "C2", "which_is": "C bonded to 2 H and 2 C", "atoms_like_it_with_itself": 1, "bond_lengths_ang": {"H": [1.1, 1.1], "C": [1.52, 1.53]}, "binding_energy_eV": {"r²SCAN": 290.7, "HSE06": 290.71, "RPBE": 290.64, "PBEsol": 290.76}, "shifts": [{"from": "free CH4's C bonded to 4 H", "eV": {"r²SCAN": -0.15, "HSE06": -0.13, "RPBE": -0.2, "PBEsol": -0.08}, "initial-state_part_in_r²SCAN_eV": 0.67, "final-state_part_in_r²SCAN_eV": -0.82}], "that_shift_in_PySCF": {"eV": {"r²SCAN": -0.16, "CCSD(T)": -0.18}}, "in_r²SCAN": {"bader_charge_without_and_with_the_hole_e": [0.06, -1.05]}}, {"line": "C 1s", "atom": "C3", "which_is": "C bonded to 2 H and 2 C", "atoms_like_it_with_itself": 1, "bond_lengths_ang": {"H": [1.09, 1.1], "C": [1.52, 1.53]}, "binding_energy_eV": {"r²SCAN": 290.65, "HSE06": 290.67, "RPBE": 290.59, "PBEsol": 290.7}, "shifts": [{"from": "free CH4's C bonded to 4 H", "eV": {"r²SCAN": -0.2, "HSE06": -0.17, "RPBE": -0.25, "PBEsol": -0.14}, "initial-state_part_in_r²SCAN_eV": 0.69, "final-state_part_in_r²SCAN_eV": -0.89}], "that_shift_in_PySCF": {"eV": {"r²SCAN": -0.2, "CCSD(T)": -0.21}}, "in_r²SCAN": {"bader_charge_without_and_with_the_hole_e": [0.08, -1.05]}}, {"line": "C 1s", "atom": "C4", "which_is": "C bonded to 2 H, C and S", "atoms_like_it_with_itself": 1, "bond_lengths_ang": {"H": [1.09, 1.09], "C": [1.52], "S": [1.82]}, "binding_energy_eV": {"r²SCAN": 291.28, "HSE06": 291.31, "RPBE": 291.21, "PBEsol": 291.33}, "shifts": [{"from": "free CH4's C bonded to 4 H", "eV": {"r²SCAN": 0.44, "HSE06": 0.47, "RPBE": 0.37, "PBEsol": 0.49}, "initial-state_part_in_r²SCAN_eV": 1.48, "final-state_part_in_r²SCAN_eV": -1.04}], "that_shift_in_PySCF": {"eV": {"r²SCAN": 0.43, "CCSD(T)": 0.37}}, "in_r²SCAN": {"bader_charge_without_and_with_the_hole_e": [-0.05, -1.08]}}, {"line": "S 2p3/2", "atom": "S5", "which_is": "S bonded to H and C", "atoms_like_it_with_itself": 1, "bond_lengths_ang": {"H": [1.34], "C": [1.82]}, "binding_energy_eV": {"r²SCAN": 169.04, "HSE06": 169.07, "RPBE": 169.02, "PBEsol": 169.08}, "shifts": [{"from": "free H2S's S bonded to 2 H", "eV": {"r²SCAN": -1.16, "HSE06": -1.13, "RPBE": -1.18, "PBEsol": -1.12}, "initial-state_part_in_r²SCAN_eV": -0.46, "final-state_part_in_r²SCAN_eV": -0.7}], "that_shift_in_PySCF": {"eV": {"r²SCAN": -1.15, "CCSD(T)": -1.05}}, "in_r²SCAN": {"bader_charge_without_and_with_the_hole_e": [0.03, 0.03]}}], "agreement_of_the_functionals": {"shifts_whose_sign_they_agree_on": 4, "shifts_whose_sign_they_disagree_on": 0, "other_shifts_within_0.1_eV_of_zero_in_one_or_more": 1, "their_mean_span": "0.10 eV, or 22% of the shifts' mean size"}, "structure": {"about": "In Å. The atoms with lines are numbered.", "atoms": ["C1 0.00 0.00 0.00", "C2 1.35 -0.70 0.00", "C3 2.50 0.25 -0.35", "C4 3.85 -0.44 -0.33", "S5 5.25 0.62 -0.81", "H -0.02 0.82 0.72", "H -0.22 0.42 -0.98", "H -0.81 -0.69 0.25", "H 1.34 -1.53 -0.71", "H 1.54 -1.14 0.99", "H 2.33 0.69 -1.34", "H 2.51 1.09 0.36", "H 3.87 -1.26 -1.06", "H 4.05 -0.89 0.64", "H 5.11 1.50 0.20"]}, "run_times": ["a molecule's ground state and core hole in PySCF, in r²SCAN, 5 runs (15 atoms): 135 to 192 s each on 16 vCPUs (AMD EPYC, Intel Xeon).", "a molecule's ground state and core hole in PySCF, in CCSD(T), 5 runs (15 atoms): 683 to 925 s each on 16 vCPUs (AMD EPYC, Intel Xeon)."]}